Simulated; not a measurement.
{"formula": "MnPd3In", "space_group": "C2/c", "property": "Bader charges", "method": {"name": "r²SCAN, with Bader's analysis of the density", "program": "our DFT code", "known_error": "In our tests on over 100 crystals, our DFT code's and VASP's mean charges of an element differed by 0.01 e in the median, and by about 0.3 e at most, in perchlorates, where our DFT code's match a calculation with all the electrons."}, "notes": ["Sites are numbered by element in the order of the structure's list, and are given only where an element's atoms differ by 0.05 e or more.", "A Bader charge is not an oxidation state: in a salt it's usually smaller, and in an alloy it also counts how the atoms share the space.", "Our own script averages the atoms' charges, and gives any maximum of the density on a bond between two like atoms of a non-metal or metalloid to those atoms.", "Electrons between the atoms, as in an electride, count as an atom's unless the density has a maximum there.", "The remaining notes are on the crystal's structure and ground state.", "r²SCAN can give a metal moments that are too large, or that the real one lacks, and can choose the wrong order."], "caution": "The crystal's structure or ground state is in some doubt; see the notes after the results.", "structure": {"cell": {"a": 4.68, "b": 14.834, "c": 4.683, "beta": 101.9}, "sites": [["Mn", "4e", 0, 0.1423, 0.25], ["Pd", "4e", 0, 0.5541, 0.25], ["Pd", "4e", 0, 0.75, 0.25], ["Pd", "4e", 0, 0.9468, 0.25], ["In", "4e", 0, 0.3533, 0.25]], "relaxed_in": "r²SCAN", "starting_structure": "a calculated one from the Alexandria database"}, "values": {"mean_charges_e": {"Mn": 0.88, "Pd": -0.51, "In": 0.64}, "charges_of_unlike_sites_e": {"Pd1": -0.44, "Pd2": -0.62, "Pd3": -0.46}, "mean_basin_volumes_Å3": {"Mn": 11.6, "Pd": 17.5, "In": 15.3}}, "ground_state": {"method": "r²SCAN", "program": "our DFT code", "energy_above_hull_meV_per_atom": 45, "magnetic_order": "antiferromagnetic"}, "notes_on_the_results": {"notes": ["The remaining notes are on the crystal's structure and ground state.", "In its magnetic order, a distortion strains the crystal by up to 0.3%, which is averaged out in the structure that is given."]}, "run_times": {"this_property": ["Our DFT code, r²SCAN single point with Bader charges (20 atoms, 336 k-points, spin-polarised): 6.0 min on 16 vCPUs (Intel Xeon)."]}}